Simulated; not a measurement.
{"formula": "Ba3Ta6Si4O26", "space_group": "P-62m", "property": "vacancy", "of": {"defect": "Ba vacancy", "charge": 0}, "method": {"name": "r²SCAN supercell, relaxed in a fixed cell", "program": "dft", "known_error": "In 25 pure metals the vacancy's energy was 0.3 eV from the measured one on average and up to 1.1 eV off, and five vacancies other than O's in compounds with a gap were 0.2 to 1.1 eV too low; no alloy or metallic compound was checked, and of magnetic compounds only two oxides, whose O vacancies were 0.3 and 0.9 eV too high."}, "notes": ["Only the neutral defect was calculated, though in a crystal with a gap a charged one may cost less.", "The values leave out spin–orbit coupling.", "The remaining notes are on the crystal's structure and ground state.", "In a wide-gap oxide of Ti, V, Nb, Ta, Mo or W, the gap in r²SCAN is typically 0 to 15% below the measured edge of absorption, by our tests."], "values": {"formation_energy_with_its_atom_put_in_its_element_eV": null, "element_as": null, "change_of_net_moment_muB": null}, "structure": {"cell": {"a": 9.034, "c": 7.737}, "sites": [["Ba", "3f", 0.3972, 0, 0], ["Ta", "6i", 0.7618, 0, 0.256], ["Si", "4h", "1/3", "2/3", 0.2933], ["O", "2d", "1/3", "2/3", 0.5], ["O", "3f", 0.773, 0, 0], ["O", "3g", 0.7197, 0, 0.5], ["O", "6i", 0.1786, 0, 0.2676], ["O", "12l", 0.1826, 0.6948, 0.2151]], "relaxed_in": "r²SCAN", "starting_structure": "a measured one from the Crystallography Open Database"}, "ground_state": {"method": "r²SCAN", "program": "dft", "energy_above_hull_meV_per_atom": 0, "magnetic_order": "none"}, "notes_on_the_results": {"notes": ["Its energy isn't settled. It changes the moments of atoms over 5.0 Å away by up to 0.7 μB, so either its own holes or electrons have settled far from it, or the whole supercell has turned magnetic. In a supercell of 117 atoms that repeats every 11.9 Å, the calculation gave 10.57 eV for the vacancy, against bcc Ba (space group Im-3m). The cell's net moment changed by 2.00 μB. A lone vacancy's energy in this crystal may be very different, so nothing here counts as a value. A learned potential (PET-OMat) gave DFT its first guess. Four further starting structures for DFT had a new bond between two of the vacancy's anions. Those gave no clearly lower form."]}, "run_times": {"this_property": ["The learned potential PET-OMat, relaxations of a supercell with a vacancy (116 atoms, 1 defect position): 2.2 min on 16 vCPUs (Intel Xeon).", "r²SCAN relaxation in a fixed cell, 7 runs (4 k-points): from 36 s (117 atoms, 7 steps) to 3.8 min (116 atoms, spin-polarised, 20 steps) on 16 vCPUs (Intel Xeon), summing to 11 min.", "r²SCAN single point, 15 runs: from 26 s (39 atoms, 81 k-points) to 2.9 min (116 atoms, 3×3×3 k-mesh, spin-polarised) on 16 vCPUs, summing to 14 min.", "r²SCAN single point (39 atoms, 12 k-points): 16 s on 4 vCPUs (Intel Xeon).", "Together these used 7.3 vCPU-hours.", "Its runs, timed or not, include those on the perfect crystal, but not any shared ones behind its element's energy."]}}